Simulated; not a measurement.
{"formula": "BaSr2O3", "space_group": "P-3m1", "property": "thermal expansion", "method": {"name": "the quasi-harmonic approximation to first order (Grüneisen's relation), by finite displacements in r²SCAN", "program": "The DFT code for the forces and stresses, with our own scripts for the phonons and their sums", "known_error": "In our test of r²SCAN on 31 insulators without moments, mostly simple and all bonded in three dimensions, the mean coefficient near 300 K was typically 9% from the measured one, and nine in ten were within 20%, while the seven whose axes were compared, all uniaxial, were typically 1 × 10⁻⁶/K off along an axis and 4 at worst, which a crystal that expands more may exceed."}, "notes": ["The phonons are frozen waves at 5 special wavevectors, in supercells of up to 24 atoms, with the crystal pulled and pushed by up to 0.8%.", "The modes and the stiffness are kept as at 0 K, so above 300 K a real crystal's coefficient usually rises further than these do.", "The full quasi-harmonic approximation, which lets the crystal soften as it swells, tends to overshoot in insulators. Here the full approximation takes each frequency as a straight line in the strain. In our test on seven cubic crystals, a fifth to a third of its rise over the first-order value came from that simplification.", "The listed modes are at the volume of 0 K, and their Grüneisen parameters are for pressure from all sides. A single mode's is less sure than a group's, above all at a low frequency.", "Left out are defects, melting and other changes of phase, and any anharmonicity beyond the modes' shift with strain.", "A mean coefficient is over the directions, and at one temperature unless a range is named. The bulk moduli are Reuss's bound. Those at 0 and 300 K are the static lattice's at those temperatures' volumes, so they have only the softening that comes from swelling. The modes are grouped by frequency, and their Grüneisen parameters are weighted by heat capacity. Those, the thermal pressures and any compliances are at the volume of 0 K with zero-point motion, and the mean coefficient is the thermal pressure over three times the modulus there.", "Wavevectors q are in the reciprocal axes of the conventional cell.", "The remaining notes are on the crystal's structure and ground state.", "The gap in r²SCAN is typically 20 to 30% too narrow, by our tests."], "caution": "Some of these results are doubtful; see the notes after them.", "values": {"mean_linear_expansion_at_300_K_1e-6_per_K": 13.4, "expansion_by_axis_at_300_K_1e-6_per_K": {"a": 13.4, "b": 13.4, "c": 13.5}, "thermal_pressure_by_axis_at_300_K_MPa_per_K": {"a": 3.4, "b": 3.4, "c": 3.5}, "compliances_at_0_K_per_TPa": {"S11 + S12": 6.26, "S13": -2.21, "S33": 8.18}, "mean_linear_expansion_by_temperature_1e-6_per_K": {"100 K": 8.3, "200 K": 12.2, "300 K": 13.4, "400 K": 13.9, "500 K": 14.1, "700 K": 14.3, "1000 K": 14.4, "1300 K": null}, "mean_linear_expansion_from_300_to_1000_K_1e-6_per_K": 14.2, "fully_quasi_harmonic_expansion_at_300_K_1e-6_per_K": 14.4, "mean_gruneisen_parameter_at_300_K": 1.66, "mean_frequency_by_half_of_the_modes_cm-1": {"lower": 118, "upper": 277}, "gruneisen_parameter_by_half_of_the_modes": {"lower": 1.6, "upper": 1.7}, "part_of_mean_expansion_by_half_of_the_modes_1e-6_per_K": {"lower": 6.9, "upper": 6.5}, "thermal_pressure_at_300_K_MPa_per_K": 3.4, "zero_point_swelling_percent_of_volume": 0.6, "volume_at_300_K_Å3_per_atom": 18.74, "density_at_300_K_g_per_cm3": 5.32, "static_bulk_modulus_GPa": 86, "bulk_modulus_at_0_K_GPa": 84, "bulk_modulus_at_300_K_GPa": 82, "heat_capacity_at_constant_pressure_at_300_K_J_per_K_mol_atoms": 23.3, "specific_heat_at_300_K_J_per_g_K": 0.388, "calculated_wavevectors": [{"at": "q = (0, 0, 1/4)", "percent_of_zone": 6.2, "modes_as_cm-1_and_gruneisen_parameter": [[27, 1.9], [27, 1.9], [48, 1.0], [62, 2.1], [62, 2.1], [89, 2.3], [89, 2.3], [136, 1.0], [178, 3.14], [178, 3.14], [198, 0.97], [216, 2.52], [216, 2.52], [247, 2.22], [247, 2.22], [418, 1.13], [434, 1.11], [445, 1.1]]}, {"at": "q = (1/4, 0, 1/4)", "percent_of_zone": 18.8, "modes_as_cm-1_and_gruneisen_parameter": [[61, 0.7], [68, 1.0], [82, 2.0], [96, 0.6], [105, 1.6], [118, 1.8], [127, 2.2], [159, 1.5], [177, 1.48], [194, 2.79], [202, 2.75], [221, 2.24], [226, 2.12], [242, 2.26], [250, 1.56], [350, 1.1], [403, 1.01], [413, 1.09]]}, {"at": "q = (0, 1/4, 1/4)", "percent_of_zone": 18.8, "modes_as_cm-1_and_gruneisen_parameter": [[60, 1.6], [64, 2.2], [87, 1.4], [90, 0.7], [103, 1.7], [125, 1.1], [137, 1.7], [151, 2.1], [177, 1.33], [199, 2.54], [210, 2.53], [217, 2.52], [218, 2.51], [243, 1.53], [247, 2.1], [367, 1.1], [375, 0.98], [431, 1.1]]}, {"at": "q = (1/2, 0, 1/4)", "percent_of_zone": 18.8, "modes_as_cm-1_and_gruneisen_parameter": [[75, 0.9], [78, 2.1], [104, 1.9], [112, 0.7], [118, 1.2], [129, 1.6], [157, 1.0], [169, 2.8], [194, 1.92], [200, 2.33], [221, 1.9], [233, 2.08], [244, 1.74], [248, 2.18], [260, 1.6], [293, 0.75], [350, 1.05], [405, 1.12]]}, {"at": "q = (1/4, 1/4, 1/4)", "percent_of_zone": 37.5, "modes_as_cm-1_and_gruneisen_parameter": [[77, 2.1], [94, 1.1], [108, 0.9], [121, 2.0], [127, 1.7], [141, 1.4], [151, 1.7], [167, 2.1], [177, 1.82], [220, 2.18], [230, 1.71], [235, 1.79], [241, 1.81], [254, 1.6], [271, 1.3], [306, 1.37], [350, 1.07], [383, 1.09]]}]}, "structure": {"cell": {"a": 3.731, "c": 9.195}, "sites": [["Ba", "1a", 0, 0, 0], ["Sr", "2d", "1/3", "2/3", 0.3404], ["O", "1b", 0, 0, 0.5], ["O", "2d", "1/3", "2/3", 0.8189]], "relaxed_in": "r²SCAN", "starting_structure": "a calculated one from the Open Quantum Materials Database"}, "ground_state": {"method": "r²SCAN", "program": "dft", "energy_above_hull_meV_per_atom": 20, "magnetic_order": "none"}, "notes_on_the_results": {"notes": ["As a check, a set that samples the zone more coarsely (2 special wavevectors, in supercells of up to 24 atoms) gives a mean coefficient of 13.4 × 10⁻⁶/K and a mean Grüneisen parameter of 1.67, both at 300 K. Along an axis the two sets' coefficients differ by up to 0.5 × 10⁻⁶/K. Both sets were chosen by the learned potentials PET-OMAD and PET-MAD, which give 12.3 and 13.2 × 10⁻⁶/K for the mean coefficient at 300 K, on structures that the potentials relaxed and DFT didn't.", "By 1300 K its length along an axis has changed by over 1.7%, beyond which this first-order theory isn't trusted. At face value, and if the crystal stays solid, its mean coefficient is 14.5 × 10⁻⁶/K at 1300 K, which isn't counted as a result.", "In the coarser set of wavevectors, the Grüneisen parameters of the groups of modes differ by up to 0.02, and their mean frequencies by up to 1%.", "No mode at these wavevectors has a negative Grüneisen parameter.", "In DFT the crystal has no imaginary mode at the wavevectors that were calculated for these numbers, near the volume that zero-point motion gives it. It is stable throughout the zone in the learned potentials PET-OMAD, PET-MAD and PET-OMat, on structures that the potentials relaxed and DFT didn't.", "A separate calculation of its harmonic spectrum, by frozen waves, found no imaginary mode at its own wavevectors."]}, "run_times": {"this_property": ["The learned potential PET-OMAD, relaxation, and quasi-harmonic phonons in supercells (6-atom unit cell): 68 s on 4 vCPUs (AMD EPYC).", "The learned potential PET-MAD, relaxation, and quasi-harmonic phonons in supercells (6-atom unit cell): 78 s on 4 vCPUs (AMD EPYC).", "The learned potential PET-OMat, relaxation, and quasi-harmonic phonons in supercells (6-atom unit cell): 1.9 min on 4 vCPUs (AMD EPYC).", "r²SCAN single point, 14 runs (6 atoms, 243 k-points): 7 to 12 s each on 4 vCPUs (Intel Xeon), summing to 1.9 min.", "r²SCAN single point, 164 runs (24 atoms): from 6 s (36 k-points) to 35 s (42 k-points) on 16 vCPUs, summing to 39 min.", "Together these used 11 vCPU-hours."]}}